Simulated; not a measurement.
{"formula": "TiW4Si10", "space_group": "I4/mmm", "property": "electric field gradients and quadrupole couplings", "method": {"name": "r²SCAN", "program": "dft", "known_error": "In our tests on 74 crystals, 83 quadrupole couplings of various elements lay typically 10% from the measured ones, and within 25% four times in five, though small ones can be far off."}, "notes": ["The gradients are for atoms at rest. Vzz is the tensor's principal value of largest size. A coupling is the size of eQVzz/h, for the isotope's tabulated quadrupole moment Q (Stone, IAEA, INDC(NDS)-0833, 2021). A site's number counts its element's sites in the structure's order.", "Spin–orbit coupling is left out, which can move the gradients at and beside W. In our tests it moved some heavy elements' by next to nothing, and Bi's in Bi₂Se₃ by over half.", "We haven't compared a gradient at W1 and W2 with measurement, so the known error doesn't cover it."], "caution": "Some of these results are doubtful; see the notes after them.", "structure": {"cell": {"a": 3.204, "c": 39.471}, "sites": [["Ti", "2a", 0, 0, 0], ["W", "4e", 0, 0, 0.2005], ["W", "4e", 0, 0, 0.3985], ["Si", "4e", 0, 0, 0.0675], ["Si", "4e", 0, 0, 0.1338], ["Si", "4e", 0, 0, 0.2668], ["Si", "4e", 0, 0, 0.3324], ["Si", "4e", 0, 0, 0.4654]], "relaxed_in": "r²SCAN", "starting_structure": "a calculated one, made by putting other elements into a structure from the Materials Project or the Crystallography Open Database and relaxing it with the learned potential PET-OMat"}, "values": {"sites": {"Ti": {"Vzz_1e21_V_per_m2": -0.59, "asymmetry": 0.0, "Vzz_axis": "along c (towards a neighbouring Si)", "isotope": "49Ti", "quadrupole_coupling_size_MHz": 3.5, "highest_NQR_line_MHz": 0.749}, "W1": {"Vzz_1e21_V_per_m2": -18.1, "asymmetry": 0.0}, "W2": {"Vzz_1e21_V_per_m2": -15.8, "asymmetry": 0.0}, "Si1": {"Vzz_1e21_V_per_m2": -1.07, "asymmetry": 0.0}, "Si2": {"Vzz_1e21_V_per_m2": -0.79, "asymmetry": 0.0}, "Si3": {"Vzz_1e21_V_per_m2": -1.0, "asymmetry": 0.0}, "Si4": {"Vzz_1e21_V_per_m2": -1.16, "asymmetry": 0.0}, "Si5": {"Vzz_1e21_V_per_m2": -0.88, "asymmetry": 0.0}}}, "ground_state": {"method": "r²SCAN", "program": "dft", "energy_above_hull_meV_per_atom": 30, "magnetic_order": "none"}, "notes_on_the_results": {"notes": ["At Ti, a coarser mesh of k-points changes the gradient by 5%.", "At W1, W2, Si1, Si2, Si3, Si4 and Si5, a coarser mesh of k-points may change the gradient by up to a quarter, or by 0.04 × 10²¹ V/m² where it is small."]}, "run_times": {"this_property": ["r²SCAN single point with electric field gradients (15 atoms, 900 k-points): 12 s on 16 vCPUs (AMD EPYC).", "r²SCAN single point with electric field gradients (15 atoms, 484 k-points): 20 s on 4 vCPUs (AMD EPYC).", "Together these used 4.5 vCPU-minutes."]}}